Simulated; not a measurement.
{"material": "ZrO2 with uncompensated vacancies on 1.56% of the O sites, as a (001) film at +2% biaxial strain", "series": ["ZrO2 with n uncompensated anion vacancies, in a cell of 32 formula units, as a (001) film at +2% strain: the number n changes", "Fluorite oxides with 1 uncompensated anion vacancy, in a cell of 32 formula units, as a (001) film at +2% strain: the host changes", "ZrO2 with 1 uncompensated anion vacancy, in a cell of 32 formula units, as a (001) film: the strain changes"], "method": "Plane-wave PAW DFT in our DFT code, with static nuclei, in a neutral periodic cell of 32 formula units, Zr32O63. Structures were searched with the learned potential PET-MAD, which also proposed the steps, and relaxed on r²SCAN+rVV10's forces at the k-point (¼, ¼, ¼). Values in r²SCAN, PBEsol and LDA are each relaxed again in that functional, on its own lattice, and HSE06's are single points on the r²SCAN+rVV10 structures. Energies, gaps and charges are taken on four k-points that include Γ, after a search for lower electronic states, which also tries spin in the main method, and in the others if the gap is narrow. A gap is between the last filled and the first empty level there, a defect's included. The smooth cutoff is centred at 570 eV, or 510 eV in HSE06. The film is a bulk cell with no surfaces, whose plane is held at this strain from the same composition's stress-free polar phase (positive is tensile). It can stretch and shear out of that plane. The polar phase's long axis is a, its polar and spacer layers alternate along b, and its polar axis is c. Space groups are those of the pure oxides. The starting state was tested for a plateau by relaxing its atoms further, towards 0.001 eV/Å, and then its cell if they moved, and any fall of over 0.5 meV per formula unit was kept. The reversed states and any minimum on a route weren't tested so. Coordinations are Hoppe's effective ones, with their weighted bond lengths. The dopants' and vacancies' sites aren't searched again in the reversed state, so it can differ in energy. Uniform reversal is a climbing elastic band on which the rows of anions along c are held in step, as is the ions' net shift along a and b. The atoms are otherwise free. A barrier is its top over the starting state. That top wasn't tested for a second unstable direction, so a lower way may lie beside it. The polarisation is half the charge that a reversal moves along c, by Berry phases. Those phases, and the images' and the reversed state's energies, are at (¼, ¼, ¼). The steepest slope is the field along c at which the band's own path would run downhill throughout. Nothing is relaxed in a field, so it only estimates the intrinsic coercive field. Real films switch by nuclei and moving walls, at lower fields. The free path holds no atoms, and its barrier depends on the cell's size. It was searched with PET-MAD, on which its way between the saddles rests. The other methods have only the saddle that is highest in the main one. PET-MAD would relax an uncompensated vacancy as a charged one, so it searched with those filled, and DFT refined the summits with them empty. So a path that begins at such a vacancy wasn't looked for.", "known_errors": ["The checks against measurements give mean differences, for r²SCAN+rVV10 unless another method is named. Our marks were set beforehand. A value's is in brackets, and changes between compositions or stresses have to be within 50% of their size, with 80% going the right way.", "The polarisation by the tetragonal route, against spontaneous ones inferred from Y-doped HfO2 films: 12% off on 3 values (mark 20%). This met our marks.", "That polarisation, against √3 times the remanent one of (111) HfO2 films with Ce, Y or Zr: 2.1 times as large on 5 values (mark 20%); the changes are 46% off; 2 of 2 go the right way. This missed our marks. A remanent value counts only the part of a film that is polar and switches.", "The steepest slope of a uniform reversal's energy against its polarisation, on the route where it's least, against the coercive fields along c of (111) HfO2 films with Ce, Y or Zr: 7.7 times as large on 5 values (mark 50%). This missed our marks. Films switch by nuclei and moving walls.", "Barriers have no measured values. Other dopants weren't checked, nor the effects of vacancies or strain.", "VASP's r²SCAN+rVV10 differs by 4% on 22 barriers (of 74 meV per formula unit on average).", "In undoped crystals, on 24 barriers (of 106 meV per formula unit on average), the differences from the RPA are 5% for r²SCAN+rVV10, 7% for r²SCAN, 5% for PBEsol, 9% for LDA and 12% for HSE06.", "The free path is searched twice, the second time harder, and the lower sound one is kept. ", "Our DFT code warns that the Berry phases' mesh is coarse, but 2×2×4 k-points changed 15 polarisations by 0.3% at most.", "Another quasi-random arrangement of the dopants changed 48 uniform barriers by 11% on average, and 37 meV per formula unit at most."], "doubts": ["Some of these results are doubtful; see the notes after them."], "starting_state": {"r²SCAN+rVV10": {"a_b_c_A": [5.375, 5.163, 5.014], "angles_deg": [89.9, 90.1, 90.0], "volume_per_cation_site_A3": 34.79, "by_element": {"Zr": {"coordination": 6.5, "bond_A": 2.157, "bader_charge_e": 2.65}, "O": {"coordination": 3.4, "bond_A": 2.157, "bader_charge_e": -1.35}}, "mean_anion_shifts_from_fluorite_A": {"tetragonal_along_a": 0.386, "polar_along_c": 0.275, "antipolar_along_c": 0.273}, "mean_stress_in_the_plane_GPa": 8.0}, "gap_eV": {"r²SCAN+rVV10": 1.6, "HSE06": 2.22}}, "uniform_reversal": {"by the tetragonal structure": {"motion": "The threefold oxygens go back through their fluorite sites, and the same layers end polar.", "barrier_meV_per_formula_unit": {"r²SCAN+rVV10": 41.0, "HSE06": 40.5}, "polarisation_uC_per_cm2": {"r²SCAN+rVV10": 47.1, "r²SCAN": 43.8, "PBEsol": 48.2, "LDA": 52.0}, "reversed_state's_energy_meV_per_formula_unit": {"r²SCAN+rVV10": 0.1, "r²SCAN": 0.0, "PBEsol": 0.1, "LDA": 0.2}, "no_field": "In r²SCAN+rVV10, r²SCAN, PBEsol and LDA the band takes another way, or is too irregular for one.", "r²SCAN+rVV10": {"tetragonal_minimum": "yes", "note": "A structure on the way lies below both polar states, so they're only metastable against it.", "anions'_mean_travel_against_the_cations_A": 0.551, "effective_charge_of_an_anion_over_that_travel_e": -1.89, "images": {"charge_switched_uC_per_cm2": [0.0, 5.2, 11.4, 17.5, 24.1, 30.7, 37.0, 42.1, 48.1, 46.6, 46.7, 46.7, 46.6, 45.8, 47.0, 47.1, 61.0, 67.3, 74.3, 81.3, 88.0, 94.2], "energy_meV_per_formula_unit": [0.0, 4.7, 15.1, 24.0, 25.5, 16.6, -1.6, -22.9, -32.1, -17.4, 0.1, 17.5, 30.0, 37.2, 38.1, 38.1, 41.1, 39.3, 30.3, 16.1, 4.1, 0.1], "largest_force_left_eV_per_A": 0.07}}, "top": {"r²SCAN+rVV10": {"a_b_c_A": [5.375, 5.163, 5.039], "angles_deg": [89.9, 89.7, 90.0], "volume_per_cation_site_A3": 34.96, "by_element": {"Zr": {"coordination": 5.8, "bond_A": 2.134, "bader_charge_e": 2.65}, "O": {"coordination": 2.9, "bond_A": 2.134, "bader_charge_e": -1.35}}, "mean_anion_shifts_from_fluorite_A": {"tetragonal_along_a": 0.343, "polar_along_c": -0.077, "antipolar_along_c": -0.073}, "mean_stress_in_the_plane_GPa": 7.6}, "gap_eV": {"r²SCAN+rVV10": 1.62, "HSE06": 2.26}}}, "with the layers changing roles": {"motion": "The spacer layers turn polar as the polar ones turn into spacers. Halfway is the Pbcn structure, or the tetragonal one where the antipolar shift vanishes.", "barrier_meV_per_formula_unit": {"r²SCAN+rVV10": 28.5, "r²SCAN": 22.2, "PBEsol": 27.1, "LDA": 35.5, "HSE06": 17.1}, "HSE06_along_the_band": {"about": "The r²SCAN+rVV10 top is image 19, where the start is 0. HSE06 was run on each inner image whose r²SCAN+rVV10 energy over the start is positive and exceeds 80% of HSE06's at that top, and its highest counts as its top. Its own path wasn't relaxed.", "energy_by_image_meV_per_formula_unit": {"2": 6.8, "3": 7.6, "4": 1.5, "17": 4.6, "18": 13.5, "19": 17.1, "20": 15.1}}, "polarisation_uC_per_cm2": {"r²SCAN+rVV10": 46.3, "r²SCAN": 43.0, "PBEsol": 47.6, "LDA": 51.4}, "steepest_slope_as_a_field_there_and_back_MV_per_cm": {"r²SCAN+rVV10": [25.0, 19.7], "r²SCAN": [26.5, 21.1], "PBEsol": [26.7, 23.1], "LDA": [28.5, 25.6]}, "reversed_state's_energy_meV_per_formula_unit": {"r²SCAN+rVV10": 9.5, "r²SCAN": 9.3, "PBEsol": 8.7, "LDA": 8.1}, "antipolar_shift_near_halfway_A": {"r²SCAN+rVV10": 0.25, "r²SCAN": 0.25, "PBEsol": 0.25, "LDA": 0.24}, "r²SCAN+rVV10": {"note": "A structure on the way lies below both polar states, so they're only metastable against it.", "anions'_mean_travel_against_the_cations_A": 0.534, "effective_charge_of_an_anion_over_that_travel_e": -1.91, "images": {"charge_switched_uC_per_cm2": [0.0, 4.6, 8.9, 12.9, 16.3, 19.0, 23.7, 28.7, 33.8, 39.0, 43.6, 49.6, 53.7, 58.2, 63.1, 68.3, 72.8, 74.6, 77.6, 79.7, 85.4, 89.3, 92.7], "energy_meV_per_formula_unit": [0.0, 5.6, 16.1, 21.2, 17.9, 10.5, 7.7, 6.3, -2.1, -19.4, -39.0, -41.7, -20.0, 0.1, 11.2, 13.0, 12.9, 20.0, 27.0, 28.6, 21.1, 12.9, 9.5], "largest_force_left_eV_per_A": 0.07}}, "top": {"r²SCAN+rVV10": {"a_b_c_A": [5.375, 5.163, 5.055], "angles_deg": [90.1, 92.3, 90.0], "volume_per_cation_site_A3": 35.04, "by_element": {"Zr": {"coordination": 6.2, "bond_A": 2.14, "bader_charge_e": 2.65}, "O": {"coordination": 3.2, "bond_A": 2.141, "bader_charge_e": -1.35}}, "mean_anion_shifts_from_fluorite_A": {"tetragonal_along_a": 0.389, "polar_along_c": -0.189, "antipolar_along_c": 0.237}, "mean_stress_in_the_plane_GPa": 5.5}, "gap_eV": {"r²SCAN+rVV10": 1.45, "HSE06": 2.08}}}, "across the cation planes": {"motion": "The threefold oxygens go on through a plane of cations, by the Pbcm structure. That moves charge the opposite way to the other two routes.", "barrier_meV_per_formula_unit": {"r²SCAN+rVV10": 122.1, "r²SCAN": 142.9, "PBEsol": 124.4, "LDA": 108.1, "HSE06": 166.0}, "polarisation_uC_per_cm2": {"r²SCAN+rVV10": 68.4, "r²SCAN": 71.1, "PBEsol": 67.8, "LDA": 65.8}, "steepest_slope_as_a_field_there_and_back_MV_per_cm": {"r²SCAN+rVV10": [12.4, 12.4], "r²SCAN": [13.7, 13.8], "PBEsol": [12.9, 12.9], "LDA": [12.0, 12.0]}, "reversed_state's_energy_meV_per_formula_unit": {"r²SCAN+rVV10": 0.0, "r²SCAN": -0.1, "PBEsol": 0.0, "LDA": 0.1}, "r²SCAN+rVV10": {"anions'_mean_travel_against_the_cations_A": 0.723, "effective_charge_of_an_anion_over_that_travel_e": -2.09, "images": {"charge_switched_uC_per_cm2": [0.0, 8.4, 19.4, 33.3, 50.0, 68.5, 87.0, 103.6, 117.5, 128.3, 136.9], "energy_meV_per_formula_unit": [0.0, 7.5, 31.9, 69.0, 106.0, 121.9, 105.9, 69.0, 31.9, 7.6, 0.0], "largest_force_left_eV_per_A": 0.07}}, "top": {"r²SCAN+rVV10": {"a_b_c_A": [5.375, 5.163, 4.815], "volume_per_cation_site_A3": 33.41, "by_element": {"Zr": {"coordination": 6.3, "bond_A": 2.16, "bader_charge_e": 2.64}, "O": {"coordination": 3.2, "bond_A": 2.15, "bader_charge_e": -1.34}}, "mean_anion_shifts_from_fluorite_A": {"tetragonal_along_a": 0.384, "polar_along_c": 0.612, "antipolar_along_c": 0.612}, "mean_stress_in_the_plane_GPa": 8.8}, "gap_eV": {"r²SCAN+rVV10": 1.73, "HSE06": 2.33}}}}, "easiest_uniform_route": {"r²SCAN+rVV10": "with the layers changing roles", "HSE06": "with the layers changing roles"}, "lowest_free_path_found": {"search": "PET-MAD relaxed 14 paths, towards 3 reversed states. The one that was kept, by its r²SCAN+rVV10 top, began as the route by the tetragonal structure, taken as a moving front. It has 4 high summits in PET-MAD, of which r²SCAN+rVV10 refined 2.", "barrier_meV_per_formula_unit": {"r²SCAN+rVV10": 20.9, "r²SCAN": 13.4, "HSE06": 6.6}, "PET-MAD": {"deepest_well_on_the_way_under_both_polar_states_meV_per_formula_unit": 58}, "r²SCAN+rVV10": {"barrier_eV_per_cell": 0.67, "barrier_over_the_lowest_uniform_one": 0.73, "rows_of_oxygen_at_the_top": {"under a fifth of the way": 8, "on their way": 0, "over four fifths of the way": 0}}, "top": {"r²SCAN+rVV10": {"a_b_c_A": [5.375, 5.163, 5.06], "angles_deg": [89.9, 92.7, 90.0], "volume_per_cation_site_A3": 35.06, "by_element": {"Zr": {"coordination": 6.2, "bond_A": 2.137, "bader_charge_e": 2.65}, "O": {"coordination": 3.2, "bond_A": 2.138, "bader_charge_e": -1.35}}, "mean_anion_shifts_from_fluorite_A": {"tetragonal_along_a": 0.401, "polar_along_c": 0.198, "antipolar_along_c": 0.254}, "mean_stress_in_the_plane_GPa": 4.8}, "gap_eV": {"r²SCAN+rVV10": 1.61, "HSE06": 2.24}}}, "changes": {"from": "ZrO2 with uncompensated vacancies on 1.56% of the O sites, as a (001) film at 0% biaxial strain", "the barrier to uniform reversal by the tetragonal structure, in meV per formula unit": {"r²SCAN+rVV10": -2.1, "HSE06": -0.7, "methods_agree_on_the_sign": "too close to tell among these, but there is no value in r²SCAN, PBEsol and LDA"}, "the barrier to uniform reversal with the layers changing roles, in meV per formula unit": "Not compared, as the two cases' bands pass by different structures halfway.", "the barrier to uniform reversal across the cation planes, in meV per formula unit": {"r²SCAN+rVV10": 0.7, "r²SCAN": 6.4, "PBEsol": -1.6, "LDA": -10.8, "HSE06": 8.3, "methods_agree_on_the_sign": "no"}, "the barrier on the lowest free path found, in meV per formula unit": {"r²SCAN+rVV10": -12.9, "r²SCAN": -21.4, "HSE06": -31.5, "methods_agree_on_the_sign": "yes among these, but there is no value in PBEsol and LDA", "note": "The two paths lead to different reversed states, by different routes, which the methods can rank differently."}, "the polarisation that reverses by the tetragonal structure, in μC/cm²": {"r²SCAN+rVV10": -7.6, "r²SCAN": -8.6, "PBEsol": -7.2, "LDA": -5.6, "methods_agree_on_the_sign": "yes"}, "the polarisation that reverses across the cation planes, in μC/cm²": {"r²SCAN+rVV10": 3.0, "r²SCAN": 4.0, "PBEsol": 2.5, "LDA": 0.9, "methods_agree_on_the_sign": "yes"}}, "r²SCAN+rVV10_structure_at_the_top_with_the_layers_changing_roles": {"cell_A": [[10.751, 0.0, 0.0], [0.0, 10.325, 0.0], [-0.413, -0.01, 10.102]], "fractional_positions": {"Zr": "0.0161 0.9920 0.0357; 0.0147 0.0067 0.5208; 0.9818 0.2617 0.2781; 0.9913 0.2608 0.7877; 0.0140 0.5097 0.0196; 0.0177 0.4924 0.5337; 0.9896 0.7594 0.2883; 0.9822 0.7626 0.7791; 0.2388 0.9922 0.2863; 0.2331 0.9869 0.7795; 0.2544 0.2338 0.0204; 0.2673 0.2583 0.5351; 0.2305 0.4865 0.2783; 0.2414 0.4912 0.7881; 0.2675 0.7583 0.0344; 0.2652 0.7429 0.5216; 0.5172 0.9920 0.0351; 0.5143 0.0065 0.5229; 0.4770 0.2609 0.2779; 0.4897 0.2601 0.7886; 0.5140 0.5078 0.0207; 0.5178 0.4917 0.5345; 0.4889 0.7584 0.2883; 0.4830 0.7620 0.7799; 0.7383 0.9906 0.2884; 0.7325 0.9869 0.7793; 0.7640 0.2413 0.0200; 0.7678 0.2575 0.5340; 0.7303 0.4864 0.2800; 0.7404 0.4905 0.7874; 0.7672 0.7568 0.0350; 0.7643 0.7425 0.5216", "O": "0.0751 0.0949 0.3492; 0.1832 0.0981 0.6084; 0.0892 0.1108 0.8838; 0.0831 0.3799 0.1594; 0.1389 0.3561 0.4067; 0.1141 0.3591 0.6595; 0.1420 0.3661 0.9104; 0.1826 0.6001 0.1096; 0.0788 0.6003 0.3695; 0.1847 0.5939 0.6156; 0.0785 0.6001 0.8544; 0.1120 0.8641 0.1619; 0.1414 0.8618 0.4120; 0.0876 0.8802 0.6628; 0.1395 0.8586 0.9075; 0.4229 0.1444 0.1106; 0.3269 0.1487 0.3707; 0.4336 0.1555 0.6162; 0.3273 0.1503 0.8559; 0.3285 0.3633 0.1617; 0.3890 0.3916 0.4077; 0.3638 0.3903 0.6607; 0.3930 0.3870 0.9112; 0.4328 0.6541 0.1166; 0.3261 0.6500 0.3554; 0.4344 0.6509 0.6095; 0.3317 0.6482 0.8708; 0.3619 0.8877 0.1614; 0.3928 0.8850 0.4126; 0.3388 0.8719 0.6625; 0.3904 0.8913 0.9087; 0.6818 0.0954 0.1171; 0.5739 0.0974 0.3545; 0.6842 0.0978 0.6087; 0.5815 0.1028 0.8720; 0.5815 0.3787 0.1618; 0.6392 0.3565 0.4080; 0.6134 0.3588 0.6605; 0.6428 0.3630 0.9111; 0.6838 0.5974 0.1092; 0.5797 0.6009 0.3709; 0.6848 0.5931 0.6158; 0.5787 0.5992 0.8550; 0.6117 0.8589 0.1604; 0.6418 0.8627 0.4114; 0.5888 0.8773 0.6618; 0.6404 0.8579 0.9083; 0.9352 0.1514 0.1078; 0.8300 0.1470 0.3704; 0.9358 0.1555 0.6162; 0.8303 0.1489 0.8547; 0.8331 0.3681 0.1616; 0.8893 0.3916 0.4073; 0.8640 0.3899 0.6600; 0.8921 0.3857 0.9107; 0.9343 0.6575 0.1154; 0.8259 0.6508 0.3542; 0.9340 0.6515 0.6080; 0.8322 0.6463 0.8710; 0.8609 0.8904 0.1603; 0.8913 0.8859 0.4110; 0.8382 0.8716 0.6608; 0.8900 0.8907 0.9069"}}, "notes_on_the_results": {"doubts": ["In LDA, the top of the route by the tetragonal structure didn't settle, so it has no value there.", "In r²SCAN the band by the tetragonal structure settled on another way than in r²SCAN+rVV10, so its top (17.5 meV per formula unit) isn't counted as this route's barrier.", "In PBEsol the band by the tetragonal structure settled on another way than in r²SCAN+rVV10, so its top (42.3 meV per formula unit) isn't counted as this route's barrier.", "In LDA the band by the tetragonal structure settled on another way than in r²SCAN+rVV10, so its top isn't counted as this route's barrier.", "In r²SCAN+rVV10 the band with the layers changing roles passes through a structure 42 meV per formula unit below both polar states. The barrier that is given counts from the start, and the climb out of that structure is larger.", "In PBEsol and LDA no saddle was found near the free path's top, so it has no value there.", "In PET-MAD the free path passes through a structure 58 meV per formula unit below both polar states. The barrier that is given counts from the start, and the climb out of that structure is larger.", "On the free path HSE06 has only a point at the r²SCAN+rVV10 top, and is much lower there. Its own top may lie elsewhere on that path and be higher."]}, "run_times": ["tighter r²SCAN+rVV10 relaxations of the phases in our DFT code, 6 runs (95 atoms): 45 to 97 s each on 8 vCPUs (AMD EPYC, AMD EPYC 9755).", "one route's r²SCAN+rVV10 relaxations and elastic bands in our DFT code, with starts and steps from PET-MAD, 4 runs (95 atoms): 1,388 to 8,276 s each on 8 vCPUs (AMD EPYC 9755).", "a search for paths with PET-MAD, and its r²SCAN+rVV10 saddles in our DFT code, 2 runs (95 atoms): 2,032 to 2,505 s each on 16 vCPUs (Intel Xeon 6975P-C).", "r²SCAN+rVV10 single points in our DFT code, with a search for lower electronic states and Bader charges (95 atoms): 3,048 s on 8 vCPUs (AMD EPYC 9755).", "the phases, bands and saddle relaxed again in r²SCAN, in our DFT code, with steps from PET-MAD (95 atoms): 6,064 s on 8 vCPUs (AMD EPYC 9755).", "tighter r²SCAN relaxations of the phases in our DFT code (95 atoms): 298 s on 8 vCPUs (AMD EPYC 9755).", "r²SCAN single points in our DFT code, with a search for lower electronic states (95 atoms): 766 s on 8 vCPUs (AMD EPYC 9755).", "the phases, bands and saddle relaxed again in PBEsol, in our DFT code, with steps from PET-MAD (95 atoms): 4,290 s on 8 vCPUs (Intel Xeon 6975P-C).", "tighter PBEsol relaxations of the phases in our DFT code (95 atoms): 123 s on 8 vCPUs (AMD EPYC 9755).", "PBEsol single points in our DFT code, with a search for lower electronic states (95 atoms): 111 s on 8 vCPUs (AMD EPYC 9755).", "the phases, bands and saddle relaxed again in LDA, in our DFT code, with steps from PET-MAD (95 atoms): 6,387 s on 8 vCPUs (AMD EPYC 9755).", "tighter LDA relaxations of the phases in our DFT code (95 atoms): 189 s on 8 vCPUs (AMD EPYC 9755).", "LDA single points in our DFT code, with a search for lower electronic states (95 atoms): 172 s on 8 vCPUs (AMD EPYC 9755).", "HSE06 single points in our DFT code, with a search for lower electronic states, 2 runs (95 atoms): 97 to 126 s each on one H100.", "r²SCAN+rVV10 single points in our DFT code, with a search for lower electronic states and Berry phases (95 atoms): 4,293 s on 8 vCPUs (AMD EPYC 9755).", "r²SCAN single points in our DFT code, with a search for lower electronic states and Berry phases (95 atoms): 3,406 s on 8 vCPUs (AMD EPYC 9755).", "PBEsol single points in our DFT code, with a search for lower electronic states and Berry phases (95 atoms): 828 s on 8 vCPUs (AMD EPYC 9755).", "LDA single points in our DFT code, with a search for lower electronic states and Berry phases (95 atoms): 571 s on 8 vCPUs (AMD EPYC 9755)."]}